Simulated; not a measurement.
{"formula": "NiFeTe3", "space_group": "P-6c2", "property": "magnetocrystalline anisotropy and orbital moments", "method": {"name": "r²SCAN with spin–orbit coupling, in the projected form, by second variation, summed by tetrahedra, without the spins' canting", "program": "dft", "known_error": "On 20 ferromagnetic metals in our tests, given their measured structures and orders, it had the measured easy direction for 16 and the anisotropy constant within a factor of two for 10, but another order can reverse its sign. r²SCAN has no unique form for spins that can tilt. On 60 random magnets with small cells, in the DFT code but with smearing, older PAW data and coarser k-meshes, the spin–orbit part in its multicollinear form, which we trust less, differed from the projected form's by a median of 21%, and had the other sign for 6."}, "notes": ["The anisotropy is for 0 K, and includes the dipolar energy. We haven't tested the orbital moments against measurements.", "The remaining notes are on the crystal's structure and ground state.", "r²SCAN can give a metal moments that are too large, or that the real one lacks, and can choose the wrong order."], "caution": "The crystal's structure or ground state is in some doubt; see the notes after the results.", "values": {"anisotropy_constant_MJ_per_m3": 0.97, "anisotropy_energy_meV_per_magnetic_atom": 0.67, "easy_axis": "a", "hard_axis": "[120]", "direction_is_clear_of_the_k_point_error": true, "orbital_moments_μB": {"spins along a": {"Ni": -0.007, "Fe": 0.114, "Te": -0.006}, "spins along c": {"Ni": 0.001, "Fe": 0.128, "Te": 0.0}}}, "structure": {"cell": {"a": 6.892, "c": 5.379}, "sites": [["Ni", "2a", 0, 0, 0], ["Fe", "2c", "1/3", "2/3", 0], ["Te", "6k", 0.3351, 0.0117, 0.25]], "relaxed_in": "r²SCAN", "starting_structure": "a calculated one from the Alexandria database"}, "ground_state": {"method": "r²SCAN", "program": "dft", "energy_above_hull_meV_per_atom": 114, "magnetic_order": "antiferromagnetic"}, "notes_on_the_results": {"notes": ["In the calculated order, spins are parallel out to 5.38 Å, and opposed in 2/3 of the Fe–Fe pairs at 6.89 Å and in 2/3 at 7.40 Å. The real crystal's pattern can be another.", "Spin–orbit coupling is added to the collinear state by second variation. In r²SCAN the spin moments within atomic spheres are Fe ±2.93 μB.", "The easiest direction is a. Spins along c cost 0.67 meV per magnetic atom more, and along [120], the hardest, 0.84. The barrier between the first two is K = 0.97 MJ/m³, to within about 0.07 from the k-points and how they are summed. The order has less symmetry than the crystal, and this is for the domain whose spins are reversed by the shortest step along [110] and kept by that along a.", "In meV per magnetic atom, the energy along c less that along a is made of +0.71 from spin–orbit coupling in second variation with smearing, +0.03 from removing the smearing and −0.07 from the dipolar fields between the atoms (without a sample's shape). Half the change in each element's spin–orbit energy is Ni +0.16, Fe −0.40, Te +1.06. That splits what two elements cause together equally between them, and would add up to the first part if second order were exact.", "Orbital moments are means over a site's atoms, projected on orthogonalised (Löwdin) atomic orbitals, in second variation, and positive where parallel to the atom's spin.", "The dipolar part is summed over the spin density of the run without spin–orbit coupling. It leaves out each atom's field on itself, taking an atom to be all the points that lie nearest to it.", "In its projected form, r²SCAN sees the spin density only along the direction that is being tested, so a tilt of the spins away from that direction has no exchange field. Symmetry lets the spins cant when they lie along some of these directions. The projected form leaves out the energy of that canting, which can exceed the whole anisotropy, and reverse its sign.", "The finest k-mesh has 2,916 points. The directions' energies are summed on it by tetrahedra, which have no smearing but converge more slowly with the k-mesh. The density, the spin and orbital moments and the elements' shares have a Gaussian smearing of 0.1 eV. The PAW data and the cutoff, of 561 eV, are the defaults of the DFT code.", "The remaining notes are on the crystal's structure and ground state.", "In its magnetic order, a distortion strains the crystal by up to 0.4% and shifts atoms by up to 0.02 Å, which is averaged out in the structure that is given."]}, "run_times": {"this_property": ["r²SCAN single point (20 atoms, 108 k-points, spin-polarised): 2.6 min on 16 vCPUs (Intel Xeon).", "NumPy and SciPy, dipolar sum over the spin density: 9 s on 16 vCPUs (Intel Xeon).", "r²SCAN single point with force-theorem magnetic anisotropy, continued from the converged state, 2 runs (20 atoms, 108 k-points, spin-polarised): 8.2 min (864-point k-mesh for the non-self-consistent bands) and 22 min (2,916-point k-mesh for the non-self-consistent bands) on 16 vCPUs (Intel Xeon).", "Together these used 8.7 vCPU-hours."]}}